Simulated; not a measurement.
{"formula": "BaAg7Al5", "space_group": "Imm2", "property": "plasma frequency and Fermi velocity", "method": {"name": "r²SCAN", "program": "The DFT code and BoltzTraP2 26.3.1", "known_error": "In our tests on 28 metals, its plasma frequencies missed the measured ones by 13% in the median and were mostly too high, most of all in the magnets Fe and FeSn, at 1.7 and 2.6 times the measured."}, "notes": ["BoltzTraP2 interpolated the bands from 2702 irreducible k-points. The sums over the Fermi surface are at 300 K, without spin–orbit coupling. The plasma frequency is Drude's, unscreened. All electrons are taken to have one mean free path λ, which isn't calculated. Correlations that make electrons heavier are left out."], "values": {"plasma_frequency_eV": 3.99, "rms_fermi_velocity_1e5_m_per_s": 6.34, "resistivity_times_mean_free_path_1e-16_ohm_m2": 20.9, "lowest_plasma_frequency_eV": 3.57, "highest_plasma_frequency_eV": 4.31, "resistivity_times_mean_free_path_along_best_axis_1e-16_ohm_m2": 18.1, "resistivity_times_mean_free_path_along_worst_axis_1e-16_ohm_m2": 25.6}, "structure": {"cell": {"a": 5.402, "b": 9.536, "c": 9.433}, "sites": [["Ba", "2a", 0, 0, 0], ["Ag", "2a", 0, 0, 0.3422], ["Ag", "2a", 0, 0, 0.6498], ["Ag", "2b", 0, 0.5, 0.271], ["Ag", "4d", 0, 0.2798, 0.5061], ["Ag", "4d", 0, 0.3488, 0.998], ["Al", "2b", 0, 0.5, 0.7392], ["Al", "8e", 0.2484, 0.2527, 0.2531]], "relaxed_in": "r²SCAN", "starting_structure": "a calculated one from the Alexandria database"}, "ground_state": {"method": "r²SCAN", "program": "dft", "energy_above_hull_meV_per_atom": 33, "magnetic_order": "none"}, "notes_on_the_results": {"notes": ["The plasma frequency is 4.31 eV along a, 4.05 along b and 3.57 along c, with a root mean square of 3.99. On their own k-mesh, these sums have 0.28 states per eV and atom at the Fermi level.", "The resistivity times λ is 18.1 × 10⁻¹⁶ Ω m² along a, 20.4 along b and 25.6 along c, with a harmonic mean of 20.9."]}, "run_times": {"this_property": ["r²SCAN single point with band energies, 11 runs (13 atoms, 180 k-points): from 14 s (bands at 59 k-points) to 71 s (bands at 991 k-points) on 16 vCPUs (AMD EPYC), summing to 7.6 min.", "BoltzTraP2, band interpolation and Boltzmann transport, 5 runs (13 atoms, 5 bands): from 4 s (59 irreducible k-points) to 52 s (2,702 irreducible k-points) on 4 vCPUs (AMD EPYC), summing to 81 s.", "Together these used 2.1 vCPU-hours."]}}